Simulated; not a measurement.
{"formula": "Hf4VIr3", "space_group": "I4/mmm", "property": "Bader charges", "method": {"name": "r²SCAN, with Bader's analysis of the density", "program": "our DFT code", "known_error": "In our tests on over 100 crystals, our DFT code's and VASP's mean charges of an element differed by 0.01 e in the median, and by about 0.3 e at most, in perchlorates, where our DFT code's match a calculation with all the electrons."}, "notes": ["Sites are numbered by element in the order of the structure's list, and are given only where an element's atoms differ by 0.05 e or more.", "A Bader charge is not an oxidation state: in a salt it's usually smaller, and in an alloy it also counts how the atoms share the space.", "Our own script averages the atoms' charges, and gives any maximum of the density on a bond between two like atoms of a non-metal or metalloid to those atoms.", "Electrons between the atoms, as in an electride, count as an atom's unless the density has a maximum there.", "The values leave out spin–orbit coupling.", "The remaining notes are on the crystal's structure and ground state.", "r²SCAN can give a metal moments that are too large, or that the real one lacks, and can choose the wrong order."], "caution": "The crystal's structure or ground state is in some doubt; see the notes after the results.", "structure": {"cell": {"a": 4.649, "c": 12.805}, "sites": [["Hf", "8g", 0, 0.5, 0.1252], ["V", "2a", 0, 0, 0], ["Ir", "2b", 0, 0, 0.5], ["Ir", "4e", 0, 0, 0.248]], "relaxed_in": "r²SCAN", "starting_structure": "a calculated one from the Alexandria database"}, "values": {"mean_charges_e": {"Hf": 1.53, "V": 0.12, "Ir": -2.08}, "charges_of_unlike_sites_e": {"Ir1": -2.49, "Ir2": -1.87}, "mean_basin_volumes_Å3": {"Hf": 13.2, "V": 14.1, "Ir": 23.8}}, "ground_state": {"method": "r²SCAN", "program": "our DFT code", "energy_above_hull_meV_per_atom": 62, "magnetic_order": "ferromagnetic", "kind_of_order_is_decided_in_this_method": false}, "notes_on_the_results": {"notes": ["The remaining notes are on the crystal's structure and ground state.", "The magnetic order is undecided, since the lowest states are too close to rank with confidence."]}, "run_times": {"this_property": ["Our DFT code, r²SCAN single point with Bader charges (8 atoms, 784 k-points, spin-polarised): 1.7 min on 4 vCPUs (AMD EPYC)."]}}